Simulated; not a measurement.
{"material": "amorphous AlN", "defect": "Gd in place of Al", "method": "These results are calculated by density functional theory, in the hybrid HSE06 unless a key names another functional. The film is modelled by 6 periodic cells, with no surface, which were chosen from 12 for a low energy and a wide gap. First the learned potential PET-MAD-S 1.6 quenched them from the melt at about 100 K/ps, with springs to keep hot anions from pairing. r²SCAN then aged each by keeping whichever of over 100 local disturbances lowered it, and r²SCAN+rVV10 relaxed it to zero stress. Plain r²SCAN then relaxed its atoms once more. Each site is a random Al atom of a cell. The film only relaxes about the defect, and isn't melted or annealed with it, so an impurity that was there during growth may be bonded otherwise. Our plane-wave PAW DFT code relaxed each charge at fixed volume and spin, first in r²SCAN (500 eV) from distorted starts and from the neighbouring charges' structures, and then in HSE06 (450 eV) from the best of those, at the k-point (¼, ¼, ¼), with Γ too for the band edges. Spin–orbit coupling and zero-point motion are left out. Charged cells have Kumagai and Oba's correction, and vertical levels that of Gake et al., both in our own code, with the film's dielectric constants from perturbation theory in r²SCAN, at Γ in one to three of its cells.", "known_error": "In our tests, mostly on vacancies, H and main-group guests in oxides and nitrides, a site's thermodynamic level in HSE06 moved by 0.05 eV in VASP at the same structures (root mean square), by 0.2 in a cell four times as large, and by 0.2 with 60% more starts, which moved a mean of six sites by 0.1. Most hardly moved, and a few by 1 eV or more. Those starts moved HSE06's vertical levels by 0.4 eV, and formation energies in both HSE06 and r²SCAN by 0.2, apart from two sites in Si₃N₄. Where we compared them, HSE06's gaps of such cells lay from about 1.5 eV under measured ones (SiO₂ and AlN) to about 1 over (Nb₂O₅), so whether a level near an edge is in a real film's gap isn't settled.", "check_against_measurements": "We found no measured level of an identified defect in an amorphous nitride. In HSE06, eleven vertical levels in amorphous oxides were 0.9 eV from measured absorption, photoemission and detrapping energies (root mean square), which misses our bar of 0.6, though an absorption also has the attraction that these leave out. The error in a change was 1.2 eV, against 2.1 for predicting none. HSE06's thermodynamic levels in two silicate glasses failed against redox potentials in melts: under 80% of pairs were in order, and changes were worse than predicting none. A melt compensates each charge and these cells don't, and the errors follow the defect's charge, by about 1 eV for each unit.", "warnings": ["Where a relaxed state has an unpaired hole on the film's anions, its spin was only tried parallel to the 4f shell's."], "definitions": "A level is the Fermi level at which two relaxed charges are equal in energy, whatever barrier lies between them. A vertical level keeps the atoms of its first charge, and has no attraction between electron and hole. Each method's edges are its own highest filled and lowest empty levels of the same cell with nothing added. They can be tail states, and they and the film's own traps can lie on the miscoordinated atoms that a fast quench leaves. U is the level at which a charge gains an electron less that at which it loses one. It is given only at sites where every carrier is on or beside the defect, and the spin on the Gd changes in both steps with no bond between anions made or broken, so its mean needn't be the difference of the mean levels. A carrier counts as spread if under about half of it lies in a sphere of 15 atoms' volume. So small a cell can't hold a shallow, hydrogen-like state. A state with no unpaired electron is spin-restricted. Each method has its own state of each charge, which is the lowest that it found, except that one with a spread carrier has to be 0.7 eV lower to count, and one with a carrier trapped elsewhere 0.5 eV. Charges that weren't tried can be lower, as the film itself can trap further carriers. A bond is any contact within 0.45 Å of the covalent radii's sum that no third atom bridges at over 80°. Formation energies have the Fermi level at the method's own valence edge, and exchange atoms with hcp Gd and fcc Al. They leave out what the glass itself gained, where undoing the defect shows a gain. If the Gd held all the change, its formal valence would be the charge plus 3. An atom's spin or share is that in its Voronoi cell.", "charges_tried": ["+1", "0", "−1"], "site": "4 of 6", "place_angstrom": [8.21, 7.48, 5.93], "bonds_of_the_Al_that_was_there_in_r2scan": "N at 1.89, N at 1.91, N at 1.92, N at 1.97 Å", "the_host_cells_atoms_by_number_of_bonds_in_r2scan": {"Al": {"3": 1, "4": 46, "5": 7}, "N": {"3": 2, "4": 48, "5": 4}}, "structure_before_relaxing_made_from_the_r2scan_host": {"lattice_angstrom": [[10.64, 0.032, 0.076], [0.032, 10.43, -0.013], [0.077, -0.012, 10.576]], "positions_angstrom": {"Al1": [0.08, 3.07, 1.51], "Al2": [3.07, 3.38, 2.06], "Al3": [7.61, 7.32, 9.14], "Al4": [1.9, 0.42, 2.37], "Al5": [6.91, 9.7, 7.5], "Al6": [1.07, 4.01, 9.24], "Al7": [3.05, 5.89, 10.3], "Al8": [10.5, 1.34, 9.67], "Al9": [6.31, 9.8, 10.33], "Al10": [8.02, 2.43, 0.24], "Al11": [1.27, 5.25, 1.97], "Al12": [1.9, 6.52, 4.48], "Al13": [4.07, 3.33, 9.37], "Al14": [9.0, 4.56, 8.73], "Al15": [5.57, 10.04, 2.49], "Al16": [0.2, 6.33, 6.88], "Al17": [3.34, 9.03, 0.44], "Al18": [6.84, 1.03, 5.59], "Al19": [6.19, 1.98, 8.67], "Al20": [9.83, 1.32, 5.18], "Al21": [0.32, 9.42, 4.92], "Al22": [7.14, 7.57, 1.67], "Al23": [8.48, 9.58, 3.5], "Al24": [8.55, 4.41, 5.58], "Al25": [6.03, 8.56, 4.52], "Al26": [3.07, 5.5, 7.19], "Al27": [9.64, 6.77, 3.81], "Al28": [3.93, 2.73, 6.53], "Al29": [3.9, 0.07, 8.43], "Al30": [5.58, 2.26, 0.91], "Al31": [10.1, 0.77, 2.19], "Al32": [7.27, 4.97, 2.44], "Al33": [9.98, 9.31, 7.76], "Al34": [0.58, 8.18, 1.86], "Al35": [7.62, 2.28, 3.06], "Al36": [5.61, 3.94, 4.78], "Al37": [4.65, 7.67, 8.6], "Al38": [6.13, 4.9, 7.8], "Al39": [1.31, 8.48, 9.44], "Al40": [6.55, 5.11, 10.47], "Al41": [1.56, 1.09, 7.09], "Al42": [4.76, 6.52, 5.56], "Al43": [9.36, 9.02, 0.22], "Al44": [3.12, 8.49, 3.56], "Al45": [0.72, 3.85, 6.39], "Al46": [4.42, 5.67, 2.53], "Al47": [4.45, 10.44, 5.56], "Al48": [2.36, 1.4, 10.29], "Al49": [4.65, 2.03, 3.53], "Al50": [9.65, 6.08, 0.57], "Al51": [1.67, 2.32, 4.13], "Al52": [2.36, 8.47, 6.65], "Al53": [8.63, 2.49, 7.47], "N54": [3.01, 5.25, 1.38], "N55": [9.71, 9.47, 2.03], "N56": [10.6, 0.18, 6.51], "N57": [4.95, 9.48, 0.95], "N58": [7.79, 4.22, 7.28], "N59": [4.72, 4.62, 6.38], "N60": [1.64, 5.47, 5.97], "N61": [10.68, 4.83, 8.02], "N62": [0.83, 1.36, 0.94], "N63": [3.75, 7.24, 6.98], "N64": [3.74, 6.7, 3.94], "N65": [1.8, 8.37, 4.89], "N66": [5.96, 6.11, 1.59], "N67": [8.29, 8.37, 7.62], "N68": [3.0, 1.65, 3.05], "N69": [4.53, 3.91, 3.27], "N70": [0.29, 4.58, 0.42], "N71": [9.78, 2.97, 5.95], "N72": [6.18, 9.81, 5.86], "N73": [5.14, 1.95, 5.31], "N74": [9.07, 2.22, 1.83], "N75": [2.22, 9.07, 2.0], "N76": [7.67, 8.48, 10.61], "N77": [9.43, 6.05, 5.59], "N78": [1.22, 3.64, 2.88], "N79": [6.49, 6.97, 5.33], "N80": [6.93, 3.66, 1.12], "N81": [2.08, 2.57, 5.98], "N82": [2.85, 4.7, 8.9], "N83": [5.98, 6.44, 8.87], "N84": [4.34, 1.9, 8.16], "N85": [7.38, 3.95, 4.11], "N86": [0.79, 7.99, 7.64], "N87": [1.35, 2.11, 8.81], "N88": [9.18, 2.68, 9.31], "N89": [6.01, 1.41, 2.54], "N90": [8.37, 5.76, 9.91], "N91": [7.35, 1.2, 7.38], "N92": [10.2, 10.01, 9.45], "N93": [0.72, 6.65, 3.0], "N94": [8.64, 6.3, 2.25], "N95": [5.84, 3.79, 9.25], "N96": [2.64, 10.11, 9.72], "N97": [5.47, 9.42, 8.65], "N98": [0.48, 0.73, 3.77], "N99": [3.13, 7.59, 9.82], "N100": [10.71, 7.64, 0.24], "N101": [6.7, 1.21, 10.29], "N102": [3.04, 10.24, 6.79], "N103": [3.68, 2.52, 0.43], "N104": [9.35, 8.5, 4.69], "N105": [8.22, 0.94, 4.32], "N106": [6.93, 8.87, 2.96], "N107": [4.47, 9.58, 3.95], "Gd108": [8.21, 7.48, 5.93]}}, "gap_in_hse06_ev": 3.6, "gap_in_r2scan_ev": 2.86, "levels": [{"charges": "+1/0", "above_valence_edge_in_hse06_ev": 0.31, "below_conduction_edge_in_hse06_ev": 3.3, "above_valence_edge_in_r2scan_ev": -0.18, "notes_on_hse06": ["Here a carrier lies mainly on the film's atoms beyond the defect's first neighbours at charge +1, in a trap that the film has anyway or that the defect made."]}, {"charges": "0/−1", "above_valence_edge_in_hse06_ev": 3.75, "below_conduction_edge_in_hse06_ev": -0.15, "above_valence_edge_in_r2scan_ev": 3.1, "notes_on_hse06": ["Here it lies above the conduction edge, so charge −1 is at best metastable."]}], "vertical_levels": [{"from_charge": "−1", "to_charge": "0", "above_valence_edge_in_hse06_ev": 2.18, "below_conduction_edge_in_hse06_ev": 1.42}], "states_in_hse06": [{"charge": "+1", "unpaired_electrons": 8, "carriers": "some trapped elsewhere in the film", "lowest_of_the_charges_tried_at_fermi_levels": "below 0.31 eV", "formation_energy_in_r2scan_ev": 0.21, "correction_included_in_hse06_ev": 0.5, "bonds_of_the_added_Gd": "N at 2.23, N at 2.29, N at 2.33, N at 2.35, N at 2.77 Å", "atoms_with_most_spin": [{"atom": "Gd108", "spin": 7.01}, {"atom": "N57", "spin": 0.79, "from_the_added_atom_angstrom": 6.3, "bonds": "Al at 1.82, Al at 1.82, Al at 1.85 Å"}], "other_minima": [{"uncorrected_energy_over_this_in_hse06_ev": 0.18, "unpaired_electrons": 8}, {"uncorrected_energy_over_this_in_hse06_ev": 0.29, "unpaired_electrons": 8}, {"uncorrected_energy_over_this_in_hse06_ev": 0.83, "unpaired_electrons": 8, "carriers": "on or beside the defect"}], "unpaired_electrons_tried_in_either_method": [8], "starts": {"HSE06": 4, "r²SCAN": 14}, "largest_force_ev_per_angstrom": 0.013, "relaxed_positions_of_atoms_that_moved_over_0.15_angstrom": {"Al12": [1.76, 6.47, 4.45], "Al18": [6.8, 0.88, 5.56], "Al24": [8.67, 4.31, 5.5], "Al25": [5.87, 8.35, 4.38], "Al36": [5.8, 4.57, 4.68], "Al42": [4.38, 6.47, 5.46], "Al49": [4.71, 2.17, 3.66], "N64": [3.52, 6.68, 3.82], "N67": [8.31, 8.55, 7.89], "N72": [6.27, 9.5, 5.84], "N73": [5.08, 1.64, 5.37], "N77": [9.63, 5.9, 5.46], "N79": [6.1, 6.53, 4.88], "N83": [6.06, 6.52, 8.64], "Gd108": [7.94, 7.31, 6.08]}}, {"charge": "0", "unpaired_electrons": 7, "carriers": "on or beside the defect", "lowest_of_the_charges_tried_at_fermi_levels": "above 0.31 eV", "formation_energy_in_r2scan_ev": 0.03, "bonds_of_the_added_Gd": "N at 2.22, N at 2.29, N at 2.33, N at 2.35, N at 2.75 Å", "atoms_with_most_spin": [{"atom": "Gd108", "spin": 7.01}], "unpaired_electrons_tried_in_either_method": [7], "starts": {"HSE06": 1, "r²SCAN": 10}, "largest_force_ev_per_angstrom": 0.023, "relaxed_positions_of_atoms_that_moved_over_0.15_angstrom": {"Al12": [1.76, 6.48, 4.45], "Al18": [6.81, 0.88, 5.56], "Al24": [8.67, 4.32, 5.5], "Al25": [5.88, 8.36, 4.39], "Al36": [5.79, 4.57, 4.68], "Al42": [4.38, 6.48, 5.46], "Al49": [4.73, 2.15, 3.66], "N64": [3.52, 6.67, 3.81], "N67": [8.31, 8.55, 7.89], "N72": [6.28, 9.5, 5.85], "N73": [5.08, 1.64, 5.38], "N77": [9.63, 5.91, 5.46], "N79": [6.1, 6.53, 4.89], "N83": [6.06, 6.54, 8.61], "Gd108": [7.94, 7.33, 6.07]}}, {"charge": "−1", "unpaired_electrons": 8, "carriers": "on or beside the defect", "formation_energy_in_r2scan_ev": 3.13, "correction_included_in_hse06_ev": -0.11, "bonds_of_the_added_Gd": "N at 2.28, N at 2.37, N at 2.44, N at 2.46, N at 2.54, Al at 3.00 Å", "atoms_with_most_spin": [{"atom": "Gd108", "spin": 7.22}, {"atom": "Al16", "spin": 0.38, "from_the_added_atom_angstrom": 3.0, "bonds": "N at 1.87, N at 1.91, N at 1.94, Gd at 3.00 Å"}], "other_minima": [{"uncorrected_energy_over_this_in_hse06_ev": -0.4, "unpaired_electrons": 8, "carriers": "some trapped elsewhere in the film"}], "unpaired_electrons_tried_in_either_method": [8], "starts": {"HSE06": 2, "r²SCAN": 11}, "largest_force_ev_per_angstrom": 0.021, "relaxed_positions_of_atoms_that_moved_over_0.15_angstrom": {"Al8": [10.59, 1.36, 9.81], "Al12": [1.69, 6.55, 4.48], "Al14": [8.92, 4.53, 8.5], "Al16": [0.25, 6.43, 7.08], "Al18": [6.82, 0.88, 5.56], "Al24": [8.57, 4.2, 5.45], "Al25": [5.94, 8.35, 4.45], "Al27": [9.68, 6.61, 3.68], "Al36": [5.78, 4.58, 4.69], "Al42": [4.37, 6.49, 5.46], "Al45": [0.53, 4.08, 6.17], "Al49": [4.74, 2.16, 3.65], "Al53": [9.03, 1.84, 7.51], "N56": [10.44, 0.27, 6.61], "N58": [7.73, 4.73, 7.02], "N60": [1.68, 5.6, 6.06], "N64": [3.47, 6.68, 3.84], "N67": [8.27, 8.52, 7.9], "N71": [9.7, 2.84, 6.04], "N72": [6.24, 9.54, 5.85], "N73": [5.09, 1.68, 5.37], "N77": [9.79, 5.54, 5.17], "N79": [6.09, 6.52, 4.9], "N86": [0.86, 8.11, 7.75], "N104": [9.42, 8.36, 4.62], "Gd108": [8.13, 7.07, 6.13]}}]}